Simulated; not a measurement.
{"formula": "Y2Ni12P7", "space_group": "P-3", "property": "orbital make-up of the electronic states", "method": {"name": "r²SCAN, with Löwdin's projections of the states", "program": "our DFT code", "known_error": "In our tests on 61 crystals, our DFT code and VASP agreed within 0.05 eV on a centre and 1 point on a share nine times in ten, but another choice of orbitals often changes a share by 10 to 60% of itself, and typically moves a centre by 0.1 eV, or by 0.3 for an early metal's d and 0.7 for a metal's p."}, "notes": ["Our DFT code projects the states on free atoms' orbitals, made orthogonal by Löwdin's method, and our own script averages over energy, so counts and shares are approximate.", "A shell's centre is the mean energy of the middle 80% of its filled states, over all its element's atoms, and its marks are the means around their 10% and 90% points. Its count includes its share of the bonds, so a formally empty shell has one too.", "Energies are from the Fermi level, and states are counted down to −12 eV, or −17 for Y 4d and P 3p. A shell may have gaps between its marks, so its centre is a mean and needn't be a level. Weight in a distant band can pull a mark far out, and the centre too.", "Densities of states are of both spins, and are converged to about 5%, except beside narrow peaks and in dips. Those at the Fermi level are averaged over about 0.1 eV, so beside a steep edge they take in its tail.", "The rest of the states lies in shells that aren't named, such as most elements' outer s, or in no orbital, as between the atoms. Most metals' empty p shells aren't projected on, so their neighbours' counts and shares take in part of that weight.", "The d shell of Y is wide enough to take in part of the neighbours' states, so its weight in the filled states and at the Fermi level can be too high."], "caution": "The crystal's structure or ground state is in some doubt; see the notes after the results.", "structure": {"cell": {"a": 9, "c": 3.676}, "sites": [["Y", "2d", "1/3", "2/3", 0.2493], ["Ni", "6g", 0.0572, 0.4338, 0.7496], ["Ni", "6g", 0.1143, 0.2548, 0.2552], ["P", "1a", 0, 0, 0], ["P", "6g", 0.1106, 0.7048, 0.7494]], "relaxed_in": "r²SCAN", "starting_structure": "a calculated one from the Alexandria database"}, "values": {"filled_shells": {"Y 4d": {"electrons_per_atom": 2.5, "centre_eV": -3.6, "lower_mark_eV": null, "upper_mark_eV": -0.5}, "Ni 3d": {"electrons_per_atom": 8.8, "centre_eV": -2.46, "lower_mark_eV": -4.6, "upper_mark_eV": -1.0}, "P 3p": {"electrons_per_atom": 3.8, "centre_eV": -5.35, "lower_mark_eV": -7.3, "upper_mark_eV": -1.9}}, "states_at_the_fermi_level_per_eV_per_atom": 0.51, "mean_states_per_eV_per_atom_in_ranges_from_the_fermi_level": {"−1.5 to 0 eV": 0.71, "−0.3 to 0 eV": 0.67, "0 to 0.3 eV": 0.36, "0 to 1.5 eV": 0.41}, "shares_at_the_fermi_level_percent": {"Ni 3d": 65, "P 3p": 20, "Y 4d": 9, "the rest": 7}, "states_at_the_fermi_level_per_eV_per_atom_of_its_element": {"Y 4d": 0.46, "Ni 3d": 0.58, "P 3p": 0.31}}, "ground_state": {"method": "r²SCAN", "program": "our DFT code", "energy_above_hull_meV_per_atom": 7, "magnetic_order": "none"}, "notes_on_the_results": {"notes": ["Part of Y 4d lies far down, among the s bands, which pull its lower mark down to −10.2 eV, so that isn't given as a value.", "Within 1.5 eV of the Fermi level the density of states, per eV and atom and averaged over about 0.1 eV, is highest (1.26) at −0.90 eV. It stays above half of that from −1.08 to −0.68 eV. Within 1.5 eV of the Fermi level it is lowest (0.33) at +0.20 eV.", "The remaining notes are on the crystal's structure and ground state.", "The crystal lies 7 meV per atom above another structure of this formula, one from the Materials Project in space group P-6."]}, "run_times": {"this_property": ["Our DFT code, r²SCAN single point with density of states (21 atoms, 250 k-points, 1,458-point k-mesh for the density of states): 3.4 min on 16 vCPUs (Intel Xeon)."]}}